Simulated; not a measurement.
{"formula": "V3Rh3Ir2", "space_group": "Immm", "property": "electric field gradients and quadrupole couplings", "method": {"name": "r²SCAN", "program": "dft", "known_error": "These runs use the DFT code's usual PAW data, as the ground state did."}, "notes": ["The gradients are for atoms at rest. Vzz is the tensor's principal value of largest size. A coupling is the size of eQVzz/h, for the isotope's tabulated quadrupole moment Q (Stone, IAEA, INDC(NDS)-0833, 2021). A site's number counts its element's sites in the structure's order.", "Spin–orbit coupling is left out, which can move the gradients at and beside Ir. In our tests it moved some heavy elements' by next to nothing, and Bi's in Bi₂Se₃ by over half.", "The gradients are those of the magnetic state, whose order, uneven filling of the orbitals or slight distortion can give a site a gradient or an asymmetry that the structure's symmetry forbids. Where it makes a site's atoms differ, the largest is given. An NQR line leaves out the hyperfine field of that order, which would split it.", "The remaining notes are on the crystal's structure and ground state.", "r²SCAN can give a metal moments that are too large, or that the real one lacks, and can choose the wrong order."], "caution": "Some of these results are doubtful; see the notes after them.", "structure": {"cell": {"a": 3.68, "b": 3.893, "c": 15.357}, "sites": [["V", "2a", 0, 0, 0], ["V", "4j", 0.5, 0, 0.3669], ["Rh", "2c", 0.5, 0.5, 0], ["Rh", "4j", 0.5, 0, 0.1212], ["Ir", "4i", 0, 0, 0.2541]], "relaxed_in": "r²SCAN", "starting_structure": "a calculated one from the Alexandria database"}, "values": {"sites": {"V1": {"Vzz_1e21_V_per_m2": 0.97, "asymmetry": 0.88, "isotope": "51V", "quadrupole_coupling_size_MHz": 1.22, "highest_NQR_line_MHz": 0.239}, "V2": {"Vzz_1e21_V_per_m2": 1.16, "asymmetry": 0.03, "isotope": "51V", "quadrupole_coupling_size_MHz": 1.46, "highest_NQR_line_MHz": 0.314}, "Rh1": {"Vzz_1e21_V_per_m2": 6.12, "asymmetry": 0.13}, "Rh2": {"Vzz_1e21_V_per_m2": 4.13, "asymmetry": 0.35}, "Ir": {"Vzz_1e21_V_per_m2": -4.67, "asymmetry": 0.54, "Vzz_axis": "along b", "isotope": "191Ir", "quadrupole_coupling_size_MHz": 92.1, "highest_NQR_line_MHz": 48.2}}}, "ground_state": {"method": "r²SCAN", "program": "dft", "energy_above_hull_meV_per_atom": 87, "magnetic_order": "ferromagnetic", "kind_of_order_is_decided_in_this_method": false}, "notes_on_the_results": {"notes": ["By Löwdin's projections in the DFT code, Ir's d orbitals hold 7.90 electrons, and dxy + dx²−y² − (dxz + dyz)/2 − dz² is +0.03, with z along the axis of Vzz. These counts move charge from anions to cations, so they compare only between sites with like neighbours, and to about 0.03 electron. A positive imbalance makes Vzz more positive, but uneven p orbitals, which aren't counted, often outweigh it.", "The gradient at Ir is less sure than the known error says.", "At V1, V2, Rh1 and Rh2, a coarser mesh of k-points may change the gradient by up to a quarter, or by 0.04 × 10²¹ V/m² where it is small.", "Where the asymmetry is near 1, Vzz's sign and axis say little.", "The remaining notes are on the crystal's structure and ground state.", "The magnetic order is undecided, since the lowest states are too close to rank with confidence."]}, "run_times": {"this_property": ["r²SCAN single point with electric field gradients (8 atoms, 4,096 k-points, spin-polarised): 2.8 min on 16 vCPUs (Intel Xeon).", "r²SCAN single point with electric field gradients on a coarser k-mesh as a check (8 atoms, 1,728 k-points, spin-polarised): 99 s on 16 vCPUs (Intel Xeon).", "r²SCAN single point (8 atoms, 1,024 k-points, spin-polarised): 39 s on 16 vCPUs (AMD EPYC).", "Together these used 81 vCPU-minutes."]}}